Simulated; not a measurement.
{"material": "amorphous Dy₀.₈Hf₀.₂O₁.₆ on monolayer WSe₂", "family": "amorphous insulators on monolayer channels", "design": {"channel": "WSe2", "host": "Dy", "guest": "Hf", "share": 0.2, "nitrogen": 0}, "what": "band alignment of amorphous Dy₀.₈Hf₀.₂O₁.₆ and monolayer WSe₂, as the mean of 11 stacks", "method": "A stack is periodic, with one perfect trigonal prismatic sheet of 12 formula units between the two faces of a film of the insulator. The film was melted and quenched alone by the learned potential PET-MAD, with every mass set to 25 u, and four hydrogens on each face, which extra anions balance (two H₂O in an oxide). Restraints kept it within 21 Å, the anions apart, and each hydrogen on an anion near its face. That potential, with D3's dispersion, laid the sheet on the film and set the stack's height. Then r²SCAN+rVV10 relaxed its atoms for up to about eight steps at Γ, and r²SCAN at one other k-point lined up the sheet and the film's middle by the potentials at their atoms. The insulator's edges are medians over 3 cells of the glass alone, which PET-MAD quenched and r²SCAN relaxed. They are from PBE0 with 1/ε∞ of exact exchange, in one snapshot of PET-MAD's zero-point and 300 K vibrations. The sheet is cut from the 2H crystal, as r²SCAN+rVV10 relaxes that. Its edges are the free sheet's in HSE06, each moved as spin–orbit coupling moves r²SCAN's. The code is our DFT code, but for the crystal, the spin–orbit shifts and the glass's ε∞, which are VASP's. VASP is version 6.6.1, in our patched build r9 for the channel, and its unpatched build for the permittivity. Stacks and cells of the glass are tested by their structures, with limits of our own, and those that fail are left out of the means. A stack fails if its film flew apart in the melt, if its film is polarised, if it holds a molecule of N₂, or if it partly crystallised. A cell of the glass fails for either of the last two reasons, and also counts as partly crystallised if neighbouring cations' bond-order vectors q₆ overlap by over 0.5 on average. One with a bond between two anions is also run in r²SCAN on 2×2×2 k-points, and fails unless it has a gap of at least 0.5 eV there. Any that fail several tests are counted under only one. The method's own check against measurements was made without these tests. A film counts as polarised if its ions' formal charges, such as −2 for O, add up to a dipole of over 15 e Å, or if its potential varies by over 1 eV with depth. That potential is r²SCAN's at the atoms, less the bulk glass's, averaged over each of six layers 3 Å deep, and without the part that the two surfaces share in the median of this design's films. The optical permittivity is from r²SCAN in VASP.", "check_against_measurements": {"summary": "This method failed its check, against 20 barriers for holes by photoemission on MoS₂ and WS₂ of one or more layers. A change of insulator was 1.31 eV off (root mean square), where 0.5 was allowed and predicting no change gives 1.28. The values were 1.0 eV off, and the worst, one each of TiO₂ and ZnO, 2.5 eV. Three changes of channel on silica were 0.95 eV off, against 0.57. Six conduction edges by internal photoemission were from 0.4 eV too low to 1.4 eV too high. These figures are from before hydrogen was tethered to the anions in the melt. The channel's gap, which the barrier for electrons subtracts, is unchecked, as are the density, the permittivity and the bonds.", "properties": {}}, "known_limit": "Where our DFT code holds a lanthanide's 4f shell in the core, it uses pslibrary's PAW files with an added f projector. That projector was set by agreement with VASP, so a repeat in VASP isn't wholly independent.", "caveats": ["A stack has a gap if r²SCAN gives it over 0.3 eV at its one k-point. The others are averaged in, and the mean is unsound if they are the majority.", "The learned potential treated Dy as Y. DFT has Dy with its 4f shell in the core, so the edges leave out any 4f levels.", "By our own rule, a cell is partly crystallised if its cations' strongest Bragg peak is over half a perfect crystal's. Glassy ones have 0.15 to 0.4 of it, and some lie between.", "The hybrid's gaps of these glasses can miss those of real films by about 2 eV either way. Silica's is 9.9 eV against a measured 8.9 (Afanas'ev and Stesmans, 2000).", "The quick quench leaves defects in some films, such as molecules of water, or silicon with under four anions."], "caution": "Some of these results are doubtful; see the notes after them.", "percent_of_stacks_with_a_gap": 100.0, "channel_gap_ev": 1.763, "values": {"electron_barrier_ev": 2.931, "hole_barrier_ev": 1.126, "insulator_gap_ev": 5.82, "density_g_cm3": 8.534, "optical_permittivity": 3.913}, "standard_errors_of_sampling": {"electron_barrier_ev": 0.3, "hole_barrier_ev": 0.127, "insulator_gap_ev": 0.365, "density_g_cm3": 0.117, "optical_permittivity": 0.027}, "standard_deviation_between_stacks_ev": 0.288, "with_the_glass_edges_from": {"r2scan": {"electron_barrier_ev": 2.307, "hole_barrier_ev": 0.188}, "hse06": {"electron_barrier_ev": 2.639, "hole_barrier_ev": 0.854}, "dielectric_dependent_pbe0_at_rest": {"electron_barrier_ev": 3.002, "hole_barrier_ev": 1.285}}, "tests_of_the_structures": {"stacks": {"calculated": 16, "passed": 11, "partly_crystallised": 4, "polarised": 1}, "cells_of_the_glass": {"calculated": 6, "passed": 3, "partly_crystallised": 3}}, "estimate_for_four_sheets": {"how": "No such stack was calculated. Four free sheets' edges are placed by the potentials at their outermost sheet's atoms, in the monolayer's line-up. They are from a 6×6 k-mesh, which can widen the gap by about 0.1 eV.", "electron_barrier_ev": 3.047, "hole_barrier_ev": 1.183, "channel_gap_ev": 1.59}, "definitions": "The barrier for holes is the channel's valence edge less the insulator's, and that for electrons is the insulator's conduction edge less the channel's. By our own rule, the glass's valence edge passes over one filled level for every 20 anions, which in oxides usually puts it 0.2 to 0.7 eV under the highest, and with nitrogen can put it further. Its conduction edge passes over up to as many empty levels that are spread over fewer than ten atoms.", "notes_on_the_results": {"caveats": ["The barriers rest on the dipoles of the film's faces, which the potential and the assumed amount of hydrogen set, and the standard errors leave that out. The potential feels no long-range field, and nothing keeps a film unpolarised. So a stack's barriers are for the film's middle, between faces whose own can differ by up to 1 eV in the stacks that count. An insulator that is grown on a sheet may meet it quite differently, and its screening of the sheet's gap isn't included."]}, "run_times": ["r²SCAN and HSE06 on the channel in our DFT code, 2 runs (3 to 12 atoms): 24 to 45 s each on 16 vCPUs (AMD EPYC, Intel Xeon).", "melt, quench and vibrations of the glass with PET-MAD, 6 runs (104 atoms): 1,430 to 1,929 s each on 4 vCPUs (AMD EPYC).", "r²SCAN relaxation of the glass in our DFT code, 6 runs (104 atoms): 166 to 786 s each on 16 vCPUs (AMD EPYC, Intel Xeon).", "levels of the glass in our DFT code, once with HSE06 and twice with dielectric-dependent PBE0, 6 runs (104 atoms): 301 to 602 s each on 16 vCPUs (AMD EPYC, Intel Xeon).", "melt and quench of the film with PET-MAD, 16 runs (129 atoms): 1,291 to 2,322 s each on 4 vCPUs (AMD EPYC, Intel Xeon).", "relaxation of the sheet on the film with PET-MAD and D3, 16 runs (165 atoms): 507 to 794 s each on 4 vCPUs (AMD EPYC).", "r²SCAN+rVV10 relaxation of the stack in our DFT code, 16 runs (165 atoms): 110 to 261 s each on 16 vCPUs (AMD EPYC, Intel Xeon)."]}